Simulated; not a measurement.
{"formula": "IrAl", "space_group": "Pm-3m", "property": "phonon spectrum", "method": {"name": "harmonic phonons by finite displacements in r²SCAN", "program": "The DFT code for the forces and phonopy 4.13 for the interpolation, with our own scripts for the force constants and sums", "known_error": "In our tests on crystals that r²SCAN makes metals without moments, the entropy at 298 K was typically 2% from the measured one and at worst 13% too low (13 crystals), the highest optical frequency at Γ, without any longitudinal shift, typically 4% and at worst 14% (14), and the zone's boundary wasn't tested."}, "notes": ["The force constants are from frozen waves at 10 distinct wavevectors, on a superlattice that is at least 11 Å across.", "The electrons are smeared by 0.15 eV, which weakens any anomaly that comes from the Fermi surface.", "The sums over the modes are given whether or not the crystal survives to each temperature, and leave out anharmonicity, thermal expansion and the electrons' part.", "The k-points can move a metal's low modes far: in our tests a denser mesh raised one by half in one metal, and made a large imaginary one real in another.", "An instability that the Fermi surface causes between the calculated wavevectors could be missed, as could a weak one to a uniform strain.", "The Debye temperature is that of a Debye spectrum with the same mean frequency, and can lie far from the usual one, which rests on the sound waves.", "The dispersion's lines are in the reciprocal axes of the conventional cell, and run from Γ up to the wave that doubles the primitive cell. A point with * is interpolated, which is least sure for the lowest branches, and can make a real mode imaginary.", "The values leave out spin–orbit coupling."], "values": {"has_imaginary_modes": false, "highest_frequency_cm-1": 448, "optical_frequencies_at_gamma_cm-1": [294, 294, 294], "frequencies_at_zone_boundary_cm-1": {"X": [113, 113, 180, 304, 304, 448], "M": [127, 144, 144, 277, 345, 345], "R": [170, 170, 170, 350, 350, 350]}, "dispersion_cm-1": {"(ζ, 0, 0)": {"ζ = 0": [0, 0, 0, 294, 294, 294], "ζ = 1/8*": [44, 44, 75, 295, 295, 327], "ζ = 1/4": [80, 80, 132, 298, 298, 390], "ζ = 3/8*": [104, 104, 167, 302, 302, 434], "ζ = 1/2": [113, 113, 180, 304, 304, 448]}, "(ζ, ζ, 0)": {"ζ = 0": [0, 0, 0, 294, 294, 294], "ζ = 1/8*": [59, 64, 97, 295, 309, 337], "ζ = 1/4": [99, 106, 150, 293, 323, 374], "ζ = 3/8*": [120, 132, 156, 284, 335, 359], "ζ = 1/2": [127, 144, 144, 277, 345, 345]}, "(ζ, ζ, ζ)": {"ζ = 0": [0, 0, 0, 294, 294, 294], "ζ = 1/8*": [75, 75, 110, 308, 308, 341], "ζ = 1/4": [126, 126, 153, 323, 323, 348], "ζ = 3/8*": [156, 156, 156, 339, 341, 341], "ζ = 1/2": [170, 170, 170, 350, 350, 350]}}, "density_of_states": {"bin_width_cm-1": 25, "percent_of_modes": [0, 0, 1, 4, 14, 15, 15, 0, 0, 0, 0, 8, 16, 13, 7, 3, 2, 1]}, "mean_frequency_cm-1": 232, "mean_frequency_by_element_cm-1": {"Ir": 139, "Al": 325}, "debye_temperature_of_the_mean_frequency_K": 445, "widest_gap_cm-1": 97, "branch_groups": [{"branches": 3, "range_cm-1": [0, 180], "kinetic_energy_percent": {"Ir": 96}}, {"branches": 3, "range_cm-1": [277, 448], "kinetic_energy_percent": {"Al": 96}}], "zero_point_energy_meV_per_atom": 43.1, "vibrational_free_energy_meV_per_atom": {"50 K": 43, "100 K": 41, "200 K": 27, "298 K": 4, "600 K": -107, "1000 K": -313}, "vibrational_entropy_J_per_K_mol_atoms": {"50 K": 1.7, "100 K": 7.3, "200 K": 18.3, "298 K": 26.6, "600 K": 43.0, "1000 K": 55.4}, "isochoric_heat_capacity_J_per_K_mol_atoms": {"50 K": 4.6, "100 K": 11.8, "200 K": 19.5, "298 K": 22.1, "600 K": 24.2, "1000 K": 24.7}, "isochoric_specific_heat_at_298_K_J_per_g_K": 0.202, "mean_on_site_force_constant_N_per_m": {"Ir": 242, "Al": 172}, "rms_displacement_along_one_axis_at_298_K_Å": {"Ir": 0.052, "Al": 0.062}, "rms_displacement_along_one_axis_at_0_K_Å": {"Ir": 0.026, "Al": 0.045}}, "structure": {"cell": {"a": 2.993}, "sites": [["Ir", "1a", 0, 0, 0], ["Al", "1b", 0.5, 0.5, 0.5]], "relaxed_in": "r²SCAN", "starting_structure": "a calculated one from the Materials Project"}, "ground_state": {"method": "r²SCAN", "program": "dft", "energy_above_hull_meV_per_atom": 0, "magnetic_order": "none"}, "notes_on_the_results": {"notes": ["The zone's boundary is listed only where a wave doubles the cell. The softest mode there has 100% of its kinetic energy on Ir, and moves the atoms mostly across the wavevector. Ir moves furthest."]}, "run_times": {"this_property": ["r²SCAN single point (2 atoms, 8,192 k-points): 2 s on 4 vCPUs (AMD EPYC).", "r²SCAN single point, 11 runs: from 9 s (2 atoms, 8,192 k-points) to 46 s (8 atoms, 2,048 k-points) on 16 vCPUs (AMD EPYC), summing to 5.3 min.", "phonopy, phonon spectrum and thermal properties from given force constants (2 atoms): 2 s on 4 vCPUs (AMD EPYC).", "phonopy, phonon density of states from given force constants (2 atoms): 2 s on 4 vCPUs (AMD EPYC).", "phonopy, phonon dispersion from given force constants (2 atoms): 2 s on 4 vCPUs (AMD EPYC).", "Together these used 86 vCPU-minutes."]}}